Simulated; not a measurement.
{"formula": "NiBr2F8", "space_group": "P-1", "property": "Bader charges", "method": {"name": "r²SCAN+rVV10, with Bader's analysis of the density", "program": "our DFT code", "known_error": "In our tests on over 100 crystals, our DFT code's and VASP's mean charges of an element differed by 0.01 e in the median, and by about 0.3 e at most, in perchlorates, where our DFT code's match a calculation with all the electrons."}, "notes": ["Sites are numbered by element in the order of the structure's list, and are given only where an element's atoms differ by 0.05 e or more.", "A Bader charge is not an oxidation state: in a salt it's usually smaller, and in an alloy it also counts how the atoms share the space.", "Our own script averages the atoms' charges, and gives any maximum of the density on a bond between two like atoms of a non-metal or metalloid to those atoms.", "The remaining notes are on the crystal's structure and ground state.", "Without a U, the gap in r²SCAN+rVV10 of a compound with moments on an open d shell can be several times too narrow.", "r²SCAN+rVV10 can choose the wrong magnetic order, or give one to a crystal that really has none."], "caution": "The crystal's structure or ground state is in some doubt; see the notes after the results.", "structure": {"cell": {"a": 5.591, "b": 5.675, "c": 5.98, "alpha": 79.13, "beta": 70.06, "gamma": 69.91}, "sites": [["Ni", "1a", 0, 0, 0], ["Br", "2i", 0.428, 0.8123, 0.2437], ["F", "2i", 0.1238, 0.1314, 0.206], ["F", "2i", 0.1943, 0.6739, 0.1793], ["F", "2i", 0.3278, 1.0158, 0.7306], ["F", "2i", 0.337, 0.4925, 0.7329]], "relaxed_in": "r²SCAN+rVV10", "starting_structure": "a calculated one from the Alexandria database"}, "values": {"mean_charges_e": {"Ni": 1.48, "Br": 1.53, "F": -0.57}, "charges_of_unlike_sites_e": {"F1": -0.62, "F2": -0.55, "F3": -0.6, "F4": -0.51}, "mean_basin_volumes_Å3": {"Ni": 9.1, "Br": 16.7, "F": 14.7}}, "ground_state": {"method": "r²SCAN+rVV10", "program": "our DFT code", "energy_above_hull_meV_per_atom": 90, "magnetic_order": "antiferromagnetic", "kind_of_order_is_decided_in_this_method": false}, "notes_on_the_results": {"notes": ["The basins leave out 4% of the cell, where the density is under 0.001 electrons per bohr³.", "The remaining notes are on the crystal's structure and ground state.", "The magnetic order is undecided, since the lowest states are too close to rank with confidence.", "The gap depends on the order: in r²SCAN+rVV10 and on the same k-points, another state, with a net moment of 2.0 μB per formula unit, has a gap that is 0.17 eV narrower."]}, "run_times": {"this_property": ["Our DFT code, r²SCAN+rVV10 single point with Bader charges (22 atoms, 144 k-points, spin-polarised): 58 s on 16 vCPUs (Intel Xeon)."]}}